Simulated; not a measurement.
{"series": "The size of Mn on a site of Al in metals", "what_changes": "the host", "about": "These values are gathered from the members' own records, and the series may have further members that aren't given here. A pair of members is compared in the methods that have both. The methods disagree on it if two put it in opposite orders, each by more than any stated margin, and it's otherwise too close to tell if one is within that margin. Signs are counted likewise. A percentage is null where the mean size is within the margin. Agreement between methods doesn't show that they're right.", "quantities": [{"quantity": "the relaxation volume, in Å³", "methods_and_checks": ["Plane-wave PAW DFT, from supercells' stresses, with each method on its own lattice. On about 4×4×4 k-points the main method (PBEsol, or RPBE in Fe, Co and Ni) missed 63 measured volumes of solutes and vacancies in elemental metals by just over 25% of their mean size on average, with every clear sign right, which narrowly fails a mark that was set beforehand. It was worst in iron and for both vacancies that were checked, whose contractions came out about twice the measured ones. No compound was checked. The series' departures from straight lines depend on the k-mesh, and are unsure."], "members": [{"member": "B2 NiAl", "PBEsol": -0.2, "r²SCAN": 1.1, "RPBE": 0.7}, {"member": "B2 RuAl", "PBEsol": -1.2, "r²SCAN": -0.2, "RPBE": -0.8}, {"member": "L1₂ Al3Sc", "PBEsol": -2.3, "r²SCAN": 1.0, "RPBE": -0.7}, {"member": "θ-phase CuAl2", "PBEsol": -4.0, "r²SCAN": -1.2, "RPBE": -2.4}], "agreement": {"margin": 0.7, "all methods": {"on_each_member's_sign": {"agree": 1, "disagree": 1, "too_close_to_tell": 2}, "on_each_pair's_order": {"agree": 4, "disagree": 1, "too_close_to_tell": 1}}, "r²SCAN against PBEsol": {"on_each_member's_sign": {"agree": 1, "disagree": 1, "too_close_to_tell": 2}, "on_each_pair's_order": {"agree": 4, "disagree": 1, "too_close_to_tell": 1}, "mean_difference": 2.1, "mean_absolute_difference_as_percent_of_the_mean_size": 109.1, "mean_absolute_difference_in_changes_between_members_as_percent_of_their_mean_size": 67.2}, "RPBE against PBEsol": {"on_each_member's_sign": {"agree": 2, "disagree": 0, "too_close_to_tell": 2}, "on_each_pair's_order": {"agree": 5, "disagree": 0, "too_close_to_tell": 1}, "mean_difference": 1.12, "mean_absolute_difference_as_percent_of_the_mean_size": 58.4, "mean_absolute_difference_in_changes_between_members_as_percent_of_their_mean_size": 34.4}}}]}